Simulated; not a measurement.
{"formula": "CuVP2S6", "space_group": "P1", "property": "magnetocrystalline anisotropy and orbital moments", "method": {"name": "r²SCAN with spin–orbit coupling, in the projected form, by second variation", "program": "dft", "known_error": "Our tests hardly cover such a crystal, and so don't give its error. r²SCAN has no unique form for spins that can tilt. On 60 random magnets with small cells, in the DFT code but with older PAW data and coarser k-meshes, the spin–orbit part in its multicollinear form, which we trust less, differed from the projected form's by a median of 21%, and had the other sign for 6. In the projected form, second variation came within 10% of self-consistent runs for 56 of the 58 of those that had both."}, "notes": ["These values belong to the calculated collinear order, which may well not be the real one, and another order would have others.", "The anisotropy is for 0 K, and includes the dipolar energy. We haven't tested the orbital moments against measurements.", "An element's sites are numbered as they come in the structure.", "The remaining notes are on the crystal's structure and ground state.", "Without a U, the gap in r²SCAN+rVV10 of a compound with moments on an open d shell can be several times too narrow.", "r²SCAN+rVV10 can choose the wrong magnetic order, or give one to a crystal that really has none."], "caution": "Some of these results are doubtful; see the notes after them.", "structure": {"cell": {"a": 5.961, "b": 6.019, "c": 6.731, "alpha": 81.67, "beta": 73.09, "gamma": 59.56}, "sites": [["Cu", "1a", 0, 0, 0], ["V", "1a", 0.7071, 0.6831, 0.7711], ["P", "1a", 0.3437, 0.3401, 0.9496], ["P", "1a", 0.4522, 0.3355, 0.6113], ["S", "1a", 0.131, 0.3606, 0.5449], ["S", "1a", 0.3557, 0.9927, 0.0442], ["S", "1a", 0.5016, 0.6548, 0.5343], ["S", "1a", 0.6243, 0.3767, 0.0374], ["S", "1a", 0.7949, 0.9993, 0.5304], ["S", "1a", 0.9648, 0.6477, 0.0346]], "relaxed_in": "r²SCAN+rVV10", "starting_structure": "a calculated one from the Materials Project"}, "values": {"anisotropy_constant_MJ_per_m3": 0.011, "anisotropy_energy_meV_per_magnetic_atom": 0.014, "easy_axis": "[−0.47 0.87 1]", "hard_axis": "[0.16 1 −0.68]", "direction_is_clear_of_the_known_error": false, "spin_magnetisation_T": 0.12, "orbital_moments_μB": {"spins along [−0.47 0.87 1]": {"V": -0.033}, "spins along [1 −0.43 0.03]": {"V": -0.028}}}, "ground_state": {"method": "r²SCAN+rVV10", "program": "dft", "energy_above_hull_meV_per_atom": 18, "magnetic_order": "ferromagnetic", "kind_of_order_is_decided_in_this_method": false}, "notes_on_the_results": {"notes": ["These values may be far off, even in sign, since it is an insulator whose V has 2 of one spin's d orbitals, and none of the other's, over 80% full.", "Spin–orbit coupling is added to the collinear state by second variation. In r²SCAN the spin moments within atomic spheres are V 1.72, S3 −0.04 μB. Without spin–orbit coupling, and on a rough k-mesh, the gap is about 0.7 eV.", "The easiest direction comes out as [−0.47 0.87 1]. Spins along [1 −0.43 0.03] cost 0.0142 meV per magnetic atom more, and along [0.16 1 −0.68], the hardest, 0.1190. The barrier between the first two is K = 0.0114 MJ/m³, to within about 0.0083 from the k-points and their smearing. K is too near its error, so which direction is easier isn't settled.", "In meV per magnetic atom, the energy along [1 −0.43 0.03] less that along [−0.47 0.87 1] is made of +0.0153 from spin–orbit coupling in second variation and −0.0011 from the dipolar fields between the atoms (without a sample's shape). Half the change in each element's spin–orbit energy is Cu +0.0022, V +0.0145, P +0.0005, S −0.0018. That splits what two elements cause together equally between them, and would add up to the first part if second order were exact.", "Orbital moments are means over a site's atoms, projected on orthogonalised (Löwdin) atomic orbitals, in second variation, and positive where parallel to the atom's spin.", "The anisotropy field 2|K|/M would be 0.246 T and the hardness 1.03, but no field, magnetic hardness or energy product is given as a value, since K's sign isn't settled.", "The dipolar part is summed over the spin density of the run without spin–orbit coupling. It leaves out each atom's field on itself, taking an atom to be all the points that lie nearest to it. With touching spheres as the atoms, it would be −0.0017 meV per magnetic atom, in place of −0.0011.", "In its projected form, r²SCAN sees the spin density only along the direction that is being tested, so a tilt of the spins away from that direction has no exchange field.", "The finest k-mesh has 800 points, with a smearing of 0.05 eV. The directions are compared by their free energies at that smearing. The PAW data and the cutoff, of 495 eV, are the defaults of the DFT code.", "The remaining notes are on the crystal's structure and ground state.", "The magnetic order is undecided, since the lowest states are too close to rank with confidence.", "The gap depends on the order: in r²SCAN+rVV10 and on the same k-points, another state, with opposed spins and no net moment, has a gap that is 0.08 eV wider."]}, "run_times": {"this_property": ["r²SCAN single point (10 atoms, 100 k-points, spin-polarised): 75 s on 4 vCPUs (Intel Xeon).", "NumPy and SciPy, dipolar sum over the spin density: 12 s on 4 vCPUs (Intel Xeon).", "r²SCAN single point with force-theorem magnetic anisotropy, continued from the converged state (10 atoms, 100 k-points, 800-point k-mesh for the non-self-consistent bands, spin-polarised): 8.7 min on 4 vCPUs (Intel Xeon).", "Together these used 40 vCPU-minutes."]}}